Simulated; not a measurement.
{"formula": "PrNpO2I2", "space_group": "P4mm", "property": "magnetic ground state among collinear orders", "method": {"name": "r²SCAN+rVV10", "program": "our DFT code", "known_error": "On compounds of Ce, Yb and the actinides in our tests, it told rightly whether a magnet has a net moment or is an antiferromagnet in 29 of 41, and gave moments to 30 of 43 that have no magnetic order."}, "notes": ["The moments are spins alone, and a site's is that within a sphere whose radius is about 0.4 of its atom's shortest bond.", "Pr is calculated as trivalent, with its 4f electrons held in the core, so their moment and levels are left out. Its PAW file is pslibrary's, regenerated with an added f projector that was set by agreement with VASP.", "Pr's filled 4f level can really lie above the anions' bands, and narrow the gap greatly.", "A partly filled 5f shell has several states in r²SCAN, and a calculation can end in one that is up to 0.1 eV per atom above the lowest, with another gap and another ranking of the magnetic orders.", "The moments on neptunium are the spins alone, without the orbital moment, which opposes the spin and is usually as large or larger. The real moments on neptunium, and their order, may be quite different, or they may vanish.", "r²SCAN puts the filled 5f levels of neptunium too high and the empty ones too low, so the real gap may be much wider than r²SCAN's, as it was by 1.5 to 2 eV in our tests of three dioxides."], "caution": "Some of these results are doubtful; see the notes after them.", "structure": {"cell": {"a": 4.07, "c": 9.168}, "sites": [["Pr", "1a", 0, 0, 0], ["Np", "1b", 0.5, 0.5, 0.2616], ["O", "2c", 0.5, 0, 0.1313], ["I", "1a", 0, 0, 0.4579], ["I", "1b", 0.5, 0.5, 0.7957]], "relaxed_in": "r²SCAN+rVV10", "starting_structure": "a calculated one from the Open Quantum Materials Database"}, "values": {"magnetic_order_without_4f_moments": "antiferromagnetic", "kind_of_order_is_decided_in_this_method": true, "net_moment_without_4f_moments_μB_per_formula_unit": 0.0, "site_moments_without_4f_moments_μB": {"Np": [3.35, -3.35]}, "list_of_orders_from_another_structure_or_filling": [{"order": "spins opposed in all of the Np–Np pairs at 4.07 Å and none at 9.17 Å", "energy_meV_per_magnetic_atom": -5.0}, {"order": "the ground state's order (spins opposed in all of the Np–Np pairs at 4.07 Å and all at 9.17 Å)", "energy_meV_per_magnetic_atom": -3.9}, {"order": "parallel spins", "energy_meV_per_magnetic_atom": 0}, {"order": "spins opposed in none of the Np–Np pairs at 4.07 Å and all at 9.17 Å", "energy_meV_per_magnetic_atom": 0.1}]}, "ground_state": {"method": "r²SCAN+rVV10", "program": "our DFT code", "energy_above_hull_meV_per_atom": 28}, "notes_on_the_results": {"notes": ["By their coarse meshes of k-points, the list's energies can be several meV off.", "The runs in the list of orders had another structure, spin state or filling of the orbitals than the ground state, so their energies don't measure the coupling of its spins.", "Spins are opposed in all of the Np–Np pairs at 4.07 Å and in none at 5.76 Å. The spins form alternating (111) layers, 2.7 Å apart.", "This is the lowest state found from 15 collinear starts. The list's distances and energies, per Np, are from rougher runs with fewer k-points, on one structure close to the final one. With the two compared states relaxed and with the full k-points, this state lies 5.2 meV per Np below parallel spins. The order that is lowest in the list has no final run to set against this one, so the pattern of the opposed spins is in doubt. The list leaves out further states, from +2.3 up.", "Parallel spins gain 394 meV per Np on leaving the crystal's symmetry, under which the electrons share a degenerate level's orbitals equally. That comes from filling some of those orbitals rather than others, together with the distortion, and mostly from the filling if the atoms hardly move. The comparison of the orders allows for it.", "Spin–orbit coupling, which the search of orders leaves out, splits an f shell's levels by itself, so the real crystal may gain nothing by distorting.", "Its bands and formation energy have no values with spin–orbit coupling, since VASP, which has to add it for this crystal, doesn't find our DFT code's gap, or its lack of one."]}}